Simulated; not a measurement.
{"formula": "Eu3InO", "space_group": "Pm-3m", "property": "Mössbauer parameters", "of": {"nucleus": "151Eu"}, "method": {"name": "r²SCAN+rVV10", "program": "dft", "known_error": "In our tests its isomer shifts missed 26 measured ones by 1.3 mm/s on average, of a range of 14."}, "notes": ["The parameters are for atoms at rest. Velocities are for the γ ray of 21.54 keV. The coupling is eQVzz, for the ground level's tabulated quadrupole moment Q of +903 mb (Stone, IAEA, INDC(NDS)-0833, 2021).", "The isomer shift is against EuF₃, from the density at the nucleus by a straight line that is fitted to the measured shifts of 26 sites. It spreads the shifts of Eu(II) about half as widely again as they are measured. For Eu(III) it has held only in oxides and a fluoride. Beside Cl and Br, r²SCAN left that ion partly divalent, and its shift 4 mm/s too low. We haven't compared this nucleus's calculated couplings with measured ones.", "Spin–orbit coupling is left out, which can move the gradients at and beside Eu and In. In our tests it moved some heavy elements' by next to nothing, and Bi's in Bi₂Se₃ by over half.", "The gradients are those of the magnetic state, whose order, uneven filling of the orbitals or slight distortion can give a site a gradient or an asymmetry that the structure's symmetry forbids.", "In a metal, Eu that is really trivalent or of intermediate valence can come out too nearly divalent, with a shift that is several mm/s too low.", "The remaining notes are on the crystal's structure and ground state.", "r²SCAN puts Eu's filled 4f levels too high, which narrows the gap of a compound of divalent Eu or closes it, and its volume can be 5% too small. It also binds trivalent Eu too weakly, by about 0.6 eV for each Eu atom beyond its usual error, in our test against measurement."], "caution": "The crystal's structure or ground state is in some doubt; see the notes after the results.", "structure": {"cell": {"a": 4.996}, "sites": [["Eu", "3c", 0, 0.5, 0.5], ["In", "1a", 0, 0, 0], ["O", "1b", 0.5, 0.5, 0.5]], "relaxed_in": "r²SCAN+rVV10", "starting_structure": "a calculated one from the Materials Project"}, "values": {"sites": {"Eu": {"isomer_shift_mm_per_s": -7.2, "quadrupole_coupling_mm_per_s": -21.68, "Vzz_1e21_V_per_m2": -17.2, "asymmetry": 0, "Vzz_axis": "along ⟨100⟩ (towards a neighbouring O)"}}}, "ground_state": {"method": "r²SCAN+rVV10", "program": "dft", "energy_above_hull_meV_per_atom": 0, "magnetic_order": "ferromagnetic", "kind_of_order_is_decided_in_this_method": false}, "notes_on_the_results": {"notes": ["No hyperfine field is given, since in our tests at Eu and Gd its contact part was 3 to 8 times the whole measured field.", "The remaining notes are on the crystal's structure and ground state.", "The magnetic order is undecided, since the lowest states are too close to rank with confidence.", "r²SCAN+rVV10 can choose the wrong magnetic order in a metal."]}, "run_times": {"this_property": ["r²SCAN+rVV10 single point with electric field gradients (5 atoms, 3,456 k-points, spin-polarised): 48 s on 16 vCPUs (AMD EPYC).", "r²SCAN+rVV10 single point with electric field gradients (5 atoms, 1,458 k-points, spin-polarised): 68 s on 4 vCPUs (AMD EPYC).", "Together these used 17 vCPU-minutes."]}}